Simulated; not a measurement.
{"formula": "BaMnO3", "space_group": "P6_3/mmc", "property": "the band gap in LAK, TASK, mTASK or HLE17, semilocal stand-ins for a hybrid", "method": {"name": "a meta-GGA made for gaps, starting from the crystal as relaxed in r²SCAN+U (U = 1.7 eV on Mn)", "program": "VASP 6.6.1", "settings": {"functional": "LAK"}, "run_in": "LAK", "in_general": "Each meta-GGA is self-consistent on the ground state's structure and magnetic order, without spin–orbit coupling. In our tests against measured gaps, mean errors for s–p semiconductors and wide-gap insulators were: TASK +0.1 and −0.5 eV, mTASK +0.4 and +0.5, LAK −0.2 and −2.4, HLE17 −0.3 and −1.7, and r²SCAN −0.6 and −2.5. All were low for oxides with empty d shells, and TASK averaged −0.7 in oxides and fluorides. VASP gives the levels, and our own scripts find the band edges. Any check in GPAW calls Libxc through a wrapper of our own for LAK and HLE17, and makes some of its PAW files afresh."}, "values": {"band_gap_in_LAK_in_eV": 2.8, "excess_of_the_least_direct_gap_over_the_band_gap_in_LAK_in_eV": 0}, "structure": {"cell": {"a": 5.715, "c": 4.842}, "sites": [["Ba", "2c", "1/3", "2/3", 0.25], ["Mn", "2a", 0, 0, 0], ["O", "6h", 0.8517, 0.7034, 0.25]], "relaxed_in": "r²SCAN+U (U = 1.7 eV on Mn)", "starting_structure": "a calculated one from the Materials Project"}, "notes_on_the_results": {"notes": ["Band gap in LAK, by VASP, on the structure and in the magnetic order that r²SCAN+U gave: 2.80 eV, direct. That is in the zone of the magnetic cell, which is twice as large as the crystal's primitive cell and folds its bands.", "Band gap in r²SCAN+U itself, by our DFT code in the ground state: 2.75 eV, direct.", "Moments within atomic spheres in LAK: Mn 2.47 μB (r²SCAN+U has 2.54)."]}, "run_times": {"this_calculation": ["VASP, LAK ground state and band-edge search, including its r²SCAN start (20 atoms, 36 k-points, spin-polarised): 30 min on 16 vCPUs (AMD EPYC)."]}}